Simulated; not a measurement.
{"formula": "KCaFeBr5", "space_group": "C2/c", "property": "refractive index and optical absorption", "method": {"name": "r²SCAN+U+rVV10 by independent particles, moved to HSE06's gap, without excitons, local fields, phonons or spin–orbit coupling", "program": "dft", "known_error": "We have no test on magnets, and in our tests on 54 other crystals with direct gaps over 1.2 eV, it missed the refractive index measured below the gap by 3% on average."}, "notes": ["In a magnet one shift for all transitions is crude, and those within an ion's own shell, which colour many such crystals, are missing.", "The onsets share the error of HSE06's gap. In our tests on 44 magnetic insulators of 3d metals, HSE06 missed the measured gap, mostly an edge of absorption, by 0.7 eV on average, and was usually too wide.", "The remaining notes are on the crystal's structure and ground state.", "In our tests on five chlorides and bromides, the gap in r²SCAN with a U was up to 1.5 eV too narrow.", "r²SCAN+U+rVV10 can choose the wrong magnetic order, or give one to a crystal that really has none."], "structure": {"cell": {"a": 9.21, "b": 12.345, "c": 10.113, "beta": 112.35}, "sites": [["K", "4e", 0, 0.3521, 0.25], ["Ca", "4a", 0, 0, 0], ["Fe", "4e", 0, 0.6816, 0.25], ["Br", "4e", 0, 0.0931, 0.25], ["Br", "8f", 0.1282, 0.2093, 0.6223], ["Br", "8f", 0.1758, 0.4333, 0.9473]], "relaxed_in": "r²SCAN+U+rVV10 (U = 2.5 eV on Fe)", "starting_structure": "a calculated one from the Alexandria database"}, "values": {"refractive_index_at_long_wavelengths": 1.74, "electronic_permittivity": 3.03, "refractive_index_at_589_nm": 1.78, "refractive_index_at_589_nm_by_polarisation": {"nearly perpendicular to the bc plane": 1.76, "along b": 1.78, "at 4° from c": 1.78}, "birefringence_at_long_wavelengths": 0.018, "birefringence_at_589_nm": 0.019, "abbe_number": 30, "onset_of_direct_absorption_at_1_per_μm_eV": 3.93, "onset_above_band_gap_eV": 0.29, "onset_of_direct_absorption_at_10_per_μm_eV": 5.86, "direct_absorption_at_589_nm_per_μm": 0, "efficiency_of_an_ideal_solar_cell_0.5_μm_thick_by_direct_absorption_percent": 0.1}, "ground_state": {"method": "r²SCAN+U+rVV10", "program": "dft", "energy_above_hull_meV_per_atom": 56, "magnetic_order": "antiferromagnetic"}, "notes_on_the_results": {"notes": ["Every transition is moved up by 0.67 eV, which makes the least direct gap 3.65 eV, as in HSE06. That is also its band gap, to within 0.02 eV.", "The transition across r²SCAN+U+rVV10's least direct gap is forbidden or nearly so: its Kane energy 2|p|²/m is under 0.01 eV. The first transition at that point whose mean Kane energy is 1 eV or more lies 1.80 eV higher.", "Some polarisation reaches 1 per μm at 3.91 eV, and at 4.47 eV all of them do, a spread of 0.56 eV. The first polarisation lies nearly perpendicular to the bc plane and the last at 36° from c, 61° apart. In between, the strongest absorption falls back to 0.16 per μm, at 4.22 eV.", "Up to 11 eV, the mean ε₂, smoothed by 0.1 eV, has peaks of 0.18 at 4.0 eV, 3.7 at 7.6 eV and 4.7 at 8.7 eV."]}, "run_times": {"this_property": ["HSE06 single point with band energies (32 atoms, 6 k-points, bands at 6 k-points, spin-polarised): 78 s on 32 vCPUs (Intel Xeon).", "r²SCAN+U+rVV10 single point with independent-particle optics (32 atoms, 48 k-points, 24-point k-mesh for the optics, 362 bands, k·p interpolation between the k-points, spin-polarised): 4.2 min on 16 vCPUs (Intel Xeon).", "r²SCAN+U+rVV10 single point with independent-particle optics (32 atoms, 48 k-points, 1 k-point for the optics, 114 empty bands, spin-polarised): 2.1 min on 16 vCPUs (Intel Xeon).", "Together these used 2.4 vCPU-hours."]}}